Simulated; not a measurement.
{"formula": "C2H8Cl2CoN4S2", "space_group": "Cc", "property": "refractive index and optical absorption", "method": {"name": "r²SCAN+rVV10 by independent particles, moved to HSE06's gap, without excitons, local fields, phonons or spin–orbit coupling", "program": "dft", "known_error": "We have no test on magnets, and in our tests on 54 other crystals with direct gaps over 1.2 eV, it missed the refractive index measured below the gap by 3% on average."}, "notes": ["The onsets share the error of HSE06's gap. In our tests on 44 magnetic insulators of 3d metals, HSE06 missed the measured gap, mostly an edge of absorption, by 0.7 eV on average, and was usually too wide.", "Coordinates of k are in the reciprocal axes of the conventional cell.", "The remaining notes are on the crystal's structure and ground state.", "Without a U, the gap in r²SCAN+rVV10 of a compound with moments on an open d shell can be several times too narrow.", "r²SCAN+rVV10 can choose the wrong magnetic order, or give one to a crystal that really has none."], "caution": "Some of these results are doubtful; see the notes after them.", "values": {"refractive_index_at_long_wavelengths": 1.74, "electronic_permittivity": 3.04, "refractive_index_at_589_nm": 1.78, "refractive_index_at_589_nm_by_polarisation": {"along b": 1.67, "along c": 1.78, "perpendicular to the bc plane": 1.87}, "birefringence_at_long_wavelengths": 0.174, "birefringence_at_589_nm": 0.192, "abbe_number": 31, "onset_of_direct_absorption_at_1_per_μm_eV": 3.81, "onset_above_band_gap_eV": 0.13, "onset_of_direct_absorption_at_10_per_μm_eV": 3.86, "direct_absorption_at_589_nm_per_μm": 0, "efficiency_of_an_ideal_solar_cell_0.5_μm_thick_by_direct_absorption_percent": 0.2}, "structure": {"cell": {"a": 8.205, "b": 11.167, "c": 10.724, "beta": 103.46}, "sites": [["Co", "4a", -0.0094, 0.1798, -0.0009], ["C", "4a", 0.1113, 0.2453, 0.526], ["C", "4a", 0.3364, 0.0359, 0.0796], ["N", "4a", 0.0027, 0.1868, 0.577], ["N", "4a", 0.0672, 0.2793, 0.404], ["N", "4a", 0.288, -0.0018, 0.458], ["N", "4a", 0.4937, 0.0166, 0.1427], ["H", "4a", 0.0337, 0.1593, 0.6692], ["H", "4a", 0.0387, 0.4439, 0.7288], ["H", "4a", 0.0752, 0.4748, 0.0994], ["H", "4a", 0.1655, 0.0053, 0.9118], ["H", "4a", 0.1481, 0.3279, 0.3659], ["H", "4a", 0.3677, 0.044, 0.4159], ["H", "4a", 0.3834, 0.3289, 0.0265], ["H", "4a", 0.4524, 0.2396, 0.8482], ["S", "4a", 0.1988, 0.1021, 0.1577], ["S", "4a", 0.3058, 0.2798, 0.6209], ["Cl", "4a", 0.1083, 0.3378, 0.9208], ["Cl", "4a", 0.3841, 0.4392, 0.331]], "relaxed_in": "r²SCAN+rVV10", "starting_structure": "a calculated one from the Materials Cloud three-dimensional crystals database, as copied in the data set Massive Atomic Diversity"}, "ground_state": {"method": "r²SCAN+rVV10", "program": "dft", "energy_above_hull_meV_per_atom": 115, "magnetic_order": "ferromagnetic", "kind_of_order_is_decided_in_this_method": false}, "notes_on_the_results": {"notes": ["Every transition is moved up by 2.01 eV, which makes the least direct gap 3.79 eV, as in HSE06. The band gap in HSE06 is 3.68 eV, and without phonons nothing is absorbed between the two.", "The transition across r²SCAN+rVV10's least direct gap, at the zone-boundary point k = (0, 1, 0), is forbidden or nearly so: its Kane energy 2|p|²/m is under 0.01 eV. The first transition at that point whose mean Kane energy is 1 eV or more lies 2.55 eV higher. But absorption is strong just above that gap, so the transition across the least direct gap doesn't describe the edge.", "Some polarisation reaches 1 per μm at 3.80 eV, and at 3.99 eV all of them do, a spread of 0.19 eV. The first polarisation lies nearly perpendicular to the bc plane and the last at 5° from c, 89° apart.", "Up to 11 eV, the mean ε₂, smoothed by 0.1 eV, has 5 peaks, of which the lowest in energy and the most prominent are 0.71 at 3.9 eV, 0.74 at 5.2 eV, 2.2 at 6.6 eV and 3.5 at 7.9 eV.", "The shift exceeds the gap that it corrects, so the strength of the absorption near the edge is uncertain. Where that absorption is strong, the index is uncertain too, even at long wavelengths. In a magnet one shift for all transitions is crude, and those within an ion's own shell, which colour many such crystals, are missing.", "The remaining notes are on the crystal's structure and ground state.", "The magnetic order is undecided, since the lowest states are too close to rank with confidence.", "The gap depends on the order: in r²SCAN+rVV10 and on the same k-points, another state, with opposed spins and no net moment, has a gap that is 0.09 eV wider."]}, "run_times": {"this_property": ["HSE06 single point with band energies (38 atoms, 18 k-points, bands at 4 k-points, spin-polarised): 51 s on 16 vCPUs (AMD EPYC).", "r²SCAN+rVV10 single point with independent-particle optics (38 atoms, 96 k-points, 48-point k-mesh for the optics, 198 bands, k·p interpolation between the k-points, spin-polarised): 3.0 min on 16 vCPUs (Intel Xeon).", "r²SCAN+rVV10 single point with independent-particle optics (38 atoms, 96 k-points, 1 k-point for the optics, 63 empty bands, spin-polarised): 3.1 min on 16 vCPUs (Intel Xeon).", "Together these used 1.9 vCPU-hours."]}}